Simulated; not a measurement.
{"material": "amorphous Dy₀.₉Al₀.₁O₁.₀₉N₀.₂₇ on Si", "family": "amorphous insulators on silicon, germanium and other cubic channels", "design": {"channel": "Si", "host": "Dy", "guest": "Al", "share": 0.1, "nitrogen": 0.2}, "what": "one cell of amorphous Dy₀.₉Al₀.₁O₁.₀₉N₀.₂₇", "formula": "Al4Dy37N11O45", "method": "Quenched from the melt with the learned potential PET-MAD, which also gave the vibrations, and relaxed with its cell in r²SCAN (our DFT code). The gap with vibrations is from one snapshot, so its difference from the gap at rest is noisy. A gap is at Γ. It passes over one filled level for every 20 anions, and up to as many empty ones that are spread over fewer than ten atoms. The optical permittivity is from r²SCAN in VASP.", "check_against_measurements": {"summary": "This method failed its check, against internal photoemission from one group on 12 channels and photoemission from seven groups on silicon. Between channels, a change in the insulator's conduction edge over the channel's valence edge was 0.68 eV off (root mean square), where 0.5 was allowed and predicting no change gives 0.70. A change of insulator was 0.69 eV off for electrons, against 0.64, and 0.87 for holes, against 0.92. Without silica, both were about twice as far off as predicting no change. Against internal photoemission, the conduction edges of insulators other than silica lay 0.5 eV too low on silicon, on average, and 0.5 eV too high on germanium. Barriers for holes were 0.7 eV too high on average, and Al₂O₃'s and HfO₂'s on silicon 0.9 to 2.3 eV too high. Nine of the alloy channels weren't compared, SiGe among them. The channel's gap, which the barrier for electrons subtracts, is unchecked, as are the density, the permittivity and the bonds.", "properties": {}}, "known_limit": "Where our DFT code holds a lanthanide's 4f shell in the core, it uses pslibrary's PAW files with an added f projector. That projector was set by agreement with VASP, so a repeat in VASP isn't wholly independent.", "caveats": ["The learned potential treated Dy as Y. DFT has Dy with its 4f shell in the core, so the edges leave out any 4f levels.", "By our own rule, a cell is partly crystallised if its cations' strongest Bragg peak is over half a perfect crystal's. Glassy ones have 0.15 to 0.4 of it, and some lie between.", "The hybrid's gaps of these glasses can miss those of real films by about 2 eV either way. Silica's is 9.9 eV against a measured 8.9 (Afanas'ev and Stesmans, 2000)."], "quench_ps": 13.8, "partly_crystallised": false, "density_g_cm3": 7.852, "optical_permittivity_zz": 4.281, "gap_ev": {"r2scan": 2.57, "hse06": 3.304, "dielectric_dependent_pbe0": 3.901, "dielectric_dependent_pbe0_with_vibrations": 3.986}, "cations": {"Al": {"anions_around": 4.0, "median_bond_angstrom": 1.808}, "Dy": {"anions_around": 5.838, "median_bond_angstrom": 2.297}}, "largest_force_left_ev_angstrom": 0.05, "structure_from_learned_potential": {"lattice_angstrom": [[11.484, 0.0, 0.0], [0.0, 11.484, 0.0], [0.0, 0.0, 11.484]], "sites_fractional": [["O", 0.098, 0.9019, 0.7593], ["Dy", 0.255, 0.1116, 0.4907], ["N", 0.2995, 0.5411, 0.9959], ["O", 0.425, 0.4466, 0.4746], ["Dy", 0.0276, 0.2178, 0.3374], ["Dy", 0.5031, 0.02, 0.0795], ["N", 0.1989, 0.1284, 0.2988], ["Dy", 0.1319, 0.9939, 0.1692], ["O", 0.063, 0.4041, 0.3133], ["O", 0.0403, 0.6377, 0.2274], ["Dy", 0.0146, 0.7433, 0.8429], ["O", 0.5116, 0.6485, 0.1721], ["Dy", 0.907, 0.5273, 0.3218], ["O", 0.4284, 0.1904, 0.3684], ["N", 0.5414, 0.7595, 0.4316], ["Dy", 0.6687, 0.6266, 0.0743], ["Dy", 0.7199, 0.8097, 0.3636], ["Dy", 0.33, 0.2148, 0.9255], ["N", 0.3429, 0.9468, 0.5395], ["Dy", 0.5359, 0.2219, 0.6579], ["O", 0.3399, 0.8174, 0.0054], ["O", 0.8373, 0.1878, 0.323], ["Dy", 0.7268, 0.6974, 0.7765], ["Al", 0.5088, 0.3258, 0.4009], ["N", 0.8157, 0.9279, 0.5412], ["O", 0.9869, 0.1257, 0.1554], ["O", 0.0682, 0.1458, 0.5349], ["O", 0.4384, 0.315, 0.806], ["O", 0.672, 0.3109, 0.7649], ["Dy", 0.0862, 0.7716, 0.3596], ["Dy", 0.4991, 0.987, 0.4148], ["O", 0.4606, 0.9331, 0.2357], ["Dy", 0.6993, 0.3279, 0.1355], ["N", 0.8151, 0.5006, 0.1497], ["N", 0.9434, 0.4392, 0.7588], ["N", 0.5924, 0.4377, 0.0271], ["O", 0.6664, 0.553, 0.6653], ["O", 0.6723, 0.1009, 0.0908], ["O", 0.2922, 0.3585, 0.2263], ["Dy", 0.456, 0.9455, 0.7007], ["Dy", 0.0254, 0.1997, 0.986], ["Dy", 0.7858, 0.4021, 0.6289], ["Al", 0.7083, 0.9462, 0.6578], ["O", 0.8004, 0.9922, 0.7737], ["O", 0.424, 0.5533, 0.7174], ["N", 0.5985, 0.0518, 0.602], ["Dy", 0.8157, 0.0385, 0.2017], ["O", 0.0646, 0.3766, 0.0155], ["Dy", 0.8948, 0.4686, 0.9662], ["Dy", 0.7509, 0.1256, 0.4794], ["O", 0.5603, 0.3719, 0.2668], ["O", 0.9006, 0.4627, 0.4984], ["O", 0.8402, 0.2769, 0.982], ["O", 0.7521, 0.7834, 0.1755], ["O", 0.9683, 0.8966, 0.2314], ["O", 0.6242, 0.2945, 0.5035], ["O", 0.8871, 0.709, 0.4204], ["Dy", 0.1527, 0.4925, 0.8762], ["Dy", 0.0354, 0.5623, 0.6097], ["O", 0.156, 0.407, 0.5707], ["O", 0.616, 0.8318, 0.7086], ["O", 0.0474, 0.8647, 0.5299], ["Al", 0.9067, 0.8, 0.5448], ["O", 0.358, 0.2282, 0.5983], ["O", 0.0852, 0.8436, 0.0091], ["Dy", 0.2108, 0.7096, 0.0891], ["O", 0.2843, 0.5919, 0.2437], ["Dy", 0.7956, 0.1773, 0.8224], ["Dy", 0.9277, 0.7442, 0.1109], ["O", 0.988, 0.1463, 0.8075], ["Dy", 0.2114, 0.7958, 0.6211], ["O", 0.3977, 0.173, 0.1071], ["O", 0.4056, 0.049, 0.8686], ["O", 0.1966, 0.3116, 0.807], ["Dy", 0.4346, 0.4769, 0.1447], ["N", 0.1484, 0.6426, 0.7547], ["Dy", 0.1441, 0.4683, 0.1547], ["O", 0.1863, 0.0912, 0.9953], ["Dy", 0.5643, 0.452, 0.8414], ["O", 0.2205, 0.8334, 0.2411], ["O", 0.5839, 0.6481, 0.8947], ["O", 0.6846, 0.9966, 0.3434], ["O", 0.3375, 0.8195, 0.7659], ["Dy", 0.9741, 0.0126, 0.658], ["Dy", 0.2328, 0.9326, 0.8954], ["Dy", 0.5181, 0.6069, 0.5556], ["Dy", 0.3932, 0.6745, 0.8745], ["O", 0.8333, 0.6791, 0.9375], ["Al", 0.3277, 0.2079, 0.244], ["Dy", 0.3182, 0.3946, 0.6713], ["O", 0.8498, 0.2098, 0.6275], ["O", 0.0486, 0.6072, 0.997], ["Dy", 0.2387, 0.4869, 0.4061], ["Dy", 0.0423, 0.2848, 0.6798], ["O", 0.9021, 0.7188, 0.6766], ["Dy", 0.4072, 0.7529, 0.2839], ["N", 0.1788, 0.6507, 0.4843]]}, "structure_after_r2scan": {"lattice_angstrom": [[11.605, -0.08, -0.052], [-0.08, 11.054, -0.077], [-0.052, -0.077, 11.532]], "sites_fractional": [["O", 0.0973, 0.9028, 0.7574], ["Dy", 0.2527, 0.1101, 0.4914], ["N", 0.3028, 0.5381, 0.9954], ["O", 0.4205, 0.4181, 0.4915], ["Dy", 0.0249, 0.207, 0.3398], ["Dy", 0.4942, 0.018, 0.0718], ["N", 0.1987, 0.1288, 0.2995], ["Dy", 0.1329, 0.9927, 0.1663], ["O", 0.0693, 0.3952, 0.3151], ["O", 0.0446, 0.6292, 0.2294], ["Dy", 0.0165, 0.7395, 0.8416], ["O", 0.515, 0.6569, 0.1686], ["Dy", 0.9116, 0.5142, 0.3233], ["O", 0.4282, 0.1884, 0.3734], ["N", 0.5457, 0.7719, 0.4248], ["Dy", 0.6711, 0.6361, 0.0737], ["Dy", 0.7216, 0.8092, 0.3594], ["Dy", 0.3324, 0.2268, 0.9293], ["N", 0.3363, 0.9391, 0.531], ["Dy", 0.5402, 0.2442, 0.6417], ["O", 0.3376, 0.8262, 0.0083], ["O", 0.8353, 0.1934, 0.3148], ["Dy", 0.7315, 0.7343, 0.7891], ["Al", 0.5128, 0.3284, 0.3957], ["N", 0.8054, 0.9126, 0.5367], ["O", 0.982, 0.1177, 0.1535], ["O", 0.0631, 0.1313, 0.5338], ["O", 0.4441, 0.3226, 0.8057], ["O", 0.6761, 0.3167, 0.7609], ["Dy", 0.0914, 0.77, 0.3601], ["Dy", 0.5008, 0.9867, 0.4117], ["O", 0.4553, 0.9404, 0.2334], ["Dy", 0.6969, 0.3266, 0.1307], ["N", 0.8167, 0.507, 0.1498], ["N", 0.9513, 0.4371, 0.7636], ["N", 0.5954, 0.4449, 0.0235], ["O", 0.6737, 0.5738, 0.6793], ["O", 0.6662, 0.1024, 0.0867], ["O", 0.2982, 0.3603, 0.2333], ["Dy", 0.4363, 0.9804, 0.6944], ["Dy", 0.017, 0.1909, 0.985], ["Dy", 0.7962, 0.419, 0.6417], ["Al", 0.6914, 0.9403, 0.6419], ["O", 0.7755, 0.9595, 0.7735], ["O", 0.4261, 0.5608, 0.7224], ["N", 0.5975, 0.0633, 0.5997], ["Dy", 0.8061, 0.0313, 0.1939], ["O", 0.0619, 0.3726, 0.0174], ["Dy", 0.8955, 0.4674, 0.9669], ["Dy", 0.7517, 0.1387, 0.4731], ["O", 0.5596, 0.3747, 0.2618], ["O", 0.9103, 0.4461, 0.5014], ["O", 0.8349, 0.2716, 0.9763], ["O", 0.7589, 0.8099, 0.1673], ["O", 0.979, 0.8907, 0.2391], ["O", 0.6346, 0.3005, 0.4886], ["O", 0.8834, 0.6946, 0.4144], ["Dy", 0.1532, 0.4881, 0.8791], ["Dy", 0.0484, 0.5553, 0.6059], ["O", 0.1617, 0.3906, 0.5683], ["O", 0.5887, 0.8252, 0.6858], ["O", 0.0397, 0.8514, 0.5326], ["Al", 0.8998, 0.7833, 0.5421], ["O", 0.3586, 0.1888, 0.6317], ["O", 0.0869, 0.8461, 0.0093], ["Dy", 0.213, 0.7081, 0.0885], ["O", 0.2892, 0.5918, 0.243], ["Dy", 0.7859, 0.1656, 0.817], ["Dy", 0.9325, 0.7401, 0.1152], ["O", 0.975, 0.132, 0.8075], ["Dy", 0.2106, 0.7959, 0.6226], ["O", 0.3981, 0.178, 0.11], ["O", 0.4022, 0.0538, 0.8816], ["O", 0.1972, 0.3065, 0.8046], ["Dy", 0.4372, 0.4785, 0.1415], ["N", 0.1532, 0.6395, 0.7558], ["Dy", 0.1481, 0.4617, 0.1597], ["O", 0.1859, 0.1, 0.9968], ["Dy", 0.5703, 0.464, 0.8379], ["O", 0.2223, 0.8325, 0.2416], ["O", 0.587, 0.6738, 0.8992], ["O", 0.6839, 0.0006, 0.3421], ["O", 0.3404, 0.8302, 0.7651], ["Dy", 0.9659, 0.0021, 0.6509], ["Dy", 0.2302, 0.9381, 0.8954], ["Dy", 0.528, 0.6623, 0.588], ["Dy", 0.3962, 0.6838, 0.8774], ["O", 0.837, 0.6824, 0.9395], ["Al", 0.3298, 0.2047, 0.2471], ["Dy", 0.3223, 0.3922, 0.6728], ["O", 0.8484, 0.2031, 0.6318], ["O", 0.0502, 0.6073, 0.9964], ["Dy", 0.2477, 0.4742, 0.4074], ["Dy", 0.041, 0.2761, 0.6826], ["O", 0.9027, 0.7098, 0.6776], ["Dy", 0.4072, 0.7551, 0.2838], ["N", 0.1834, 0.6428, 0.4858]]}, "run_times": ["r²SCAN and HSE06 on the channel's crystal in our DFT code (8 atoms): 26 s on 16 vCPUs (Intel Xeon).", "melt, quench and vibrations of the glass with PET-MAD, 6 runs (97 atoms): 771 to 2,212 s each on 4 vCPUs (AMD EPYC, Intel Xeon).", "r²SCAN relaxation of the glass in our DFT code, 6 runs (97 atoms): 201 to 434 s each on 16 vCPUs (Intel Xeon).", "levels of the glass in our DFT code, once with HSE06 and twice with dielectric-dependent PBE0, 6 runs (97 atoms): 341 to 575 s each on 16 vCPUs (AMD EPYC, Intel Xeon).", "melt and quench of the insulator on the channel with PET-MAD, 10 runs (216 atoms): 539 to 1,076 s each on 16 vCPUs (AMD EPYC, Intel Xeon).", "r²SCAN relaxation of the stack in our DFT code, 10 runs (216 atoms): 137 to 373 s each on 16 vCPUs (AMD EPYC, Intel Xeon)."]}